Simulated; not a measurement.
{"formula": "HgInPSe", "space_group": "R3m", "property": "Bader charges", "method": {"name": "r²SCAN+rVV10, with Bader's analysis of the density", "program": "our DFT code", "known_error": "In our tests on over 100 crystals, our DFT code's and VASP's mean charges of an element differed by 0.01 e in the median, and by about 0.3 e at most, in perchlorates, where our DFT code's match a calculation with all the electrons."}, "notes": ["A Bader charge is not an oxidation state: in a salt it's usually smaller, and in an alloy it also counts how the atoms share the space.", "Our own script averages the atoms' charges, and gives any maximum of the density on a bond between two like atoms of a non-metal or metalloid to those atoms.", "The values leave out spin–orbit coupling.", "The remaining notes are on the crystal's structure and ground state.", "The ground state's two gaps alone don't show whether spin–orbit coupling has inverted the bands."], "caution": "The crystal's structure or ground state is in some doubt; see the notes after the results.", "values": {"mean_charges_e": {"Hg": 0.35, "In": 1.02, "P": -0.76, "Se": -0.61}, "mean_basin_volumes_Å3": {"Hg": 26.6, "In": 21.7, "P": 28.5, "Se": 31.2}}, "structure": {"cell": {"a": 4.213, "c": 21.064}, "sites": [["Hg", "3a", 0, 0, 0], ["In", "3a", 0, 0, 0.4868], ["P", "3a", 0, 0, 0.1171], ["Se", "3a", 0, 0, 0.6111]], "relaxed_in": "r²SCAN+rVV10", "starting_structure": "a calculated one, made by putting other elements into a structure from the Materials Project or the Crystallography Open Database and relaxing it with the learned potential PET-OMat"}, "ground_state": {"method": "r²SCAN+rVV10", "program": "our DFT code", "energy_above_hull_meV_per_atom": 29, "magnetic_order": "none"}, "notes_on_the_results": {"notes": ["The remaining notes are on the crystal's structure and ground state.", "In r²SCAN+rVV10, a gap as narrow as this crystal's is often half the real one, or less."]}, "run_times": {"this_property": ["Our DFT code, r²SCAN+rVV10 single point with Bader charges (4 atoms, 392 k-points): 11 s on 4 vCPUs (AMD EPYC)."]}}